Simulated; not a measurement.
{"formula": "La3TaO7", "space_group": "Cmcm", "property": "electronic permittivity and Born charges", "method": {"name": "HSE06 perturbation theory, with the ions held, on the structure from r²SCAN", "program": "dft", "known_error": "In our tests of HSE06 on 19 crystals without moments, the electronic permittivity was typically 2% from the measured one, and at worst 35% too low."}, "notes": ["The indices and the reflectance, at normal incidence, hold well below the gap and above the vibrations, and the polarisability is by Clausius and Mossotti's relation. A single permittivity is a mean over directions, and the single index and the reflectance follow from the mean electronic permittivity. The principal indices are listed lowest first, and the birefringence is their spread.", "Tensors have x along a and y in the plane of a and b, and a Born tensor is that of the atom at its site's listed position, with a row for each direction of the field. An element's sites are numbered in the structure's order.", "The values leave out spin–orbit coupling.", "The remaining notes are on the crystal's structure and ground state.", "In a wide-gap oxide of Ti, V, Nb, Ta, Mo or W, the gap in r²SCAN is typically 0 to 15% below the measured edge of absorption, by our tests."], "caution": "Some of these results are doubtful; see the notes after them.", "structure": {"cell": {"a": 11.198, "b": 7.58, "c": 7.778}, "sites": [["La", "4a", 0, 0, 0], ["La", "8g", 0.2269, 0.2982, 0.25], ["Ta", "4b", 0, 0.5, 0], ["O", "4c", 0, 0.4375, 0.25], ["O", "8g", 0.1301, 0.0246, 0.25], ["O", "16h", 0.1242, 0.315, 0.533]], "relaxed_in": "r²SCAN", "starting_structure": "a calculated one from the Materials Project"}, "values": {"electronic_permittivity": 4.19, "refractive_index": 2.05, "principal_refractive_indices": [2.036, 2.046, 2.057], "birefringence": 0.021, "reflectance_below_the_gap": 0.118, "electronic_polarisability_Å3_per_formula_unit": 20.3, "electronic_permittivity_tensor": [[4.23, 0, 0], [0, 4.15, 0], [0, 0, 4.19]], "born_charges_e": [{"site": "La1", "mean": 4.12, "tensor": [[3.74, 0, 0], [0, 3.95, 0.11], [0, 0.24, 4.66]]}, {"site": "La2", "mean": 4.21, "tensor": [[4.64, 0.34, 0], [0.2, 4.01, 0], [0, 0, 3.97]]}, {"site": "Ta", "mean": 6.84, "tensor": [[6.52, 0, 0], [0, 6.94, 0.01], [0, -0.85, 7.07]]}, {"site": "O1", "mean": -2.89, "tensor": [[-1.89, 0, 0], [0, -1.53, 0], [0, 0, -5.25]]}, {"site": "O2", "mean": -2.79, "tensor": [[-2.86, -0.02, 0], [0.08, -2.96, 0], [0, 0, -2.56]]}, {"site": "O3", "mean": -2.73, "tensor": [[-2.98, 1.09, -0.2], [1.09, -2.87, 0.16], [-0.28, 0.16, -2.33]]}]}, "ground_state": {"method": "r²SCAN", "program": "dft", "energy_above_hull_meV_per_atom": 0, "magnetic_order": "none"}, "notes_on_the_results": {"notes": ["The field's k-mesh was a little too coarse. So the response is corrected by two thirds of the change that r²SCAN shows from that mesh to a converged one, since HSE06's electronic permittivity changed by about that share in our tests. Uncorrected, its mean is 4.13.", "The structure's stability wasn't tested in HSE06. In r²SCAN a vibration at Γ is imaginary, at 32i cm⁻¹.", "The remaining notes are on the crystal's structure and ground state.", "Learned potentials relaxed some other structures of this formula and put them higher, and DFT didn't calculate them, so one may still be lower."]}, "run_times": {"this_property": ["HSE06 single point (22 atoms, 8 k-points): 60 s on 16 vCPUs (AMD EPYC).", "HSE06 DFPT permittivity and Born charges with their ground state (22 atoms, 8 k-points): 6.0 min on 16 vCPUs (AMD EPYC).", "r²SCAN DFPT permittivity and Born charges with their ground state (22 atoms, 8 k-points): 2.5 min on 4 vCPUs (AMD EPYC).", "r²SCAN DFPT permittivity and Born charges with their ground state (22 atoms, 36 k-points, 192-point k-mesh for the field's response in a reduced basis): 6.3 min on 16 vCPUs (Intel Xeon).", "Together these used 3.7 vCPU-hours."]}}